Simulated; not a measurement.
{"formula": "AlH3", "space_group": "R-3c", "property": "orbital make-up of the electronic states", "method": {"name": "r²SCAN, with Löwdin's projections of the states", "program": "our DFT code", "known_error": "In our tests on 61 crystals, our DFT code and VASP agreed within 0.05 eV on a centre and 1 point on a share nine times in ten, but another choice of orbitals often changes a share by 10 to 60% of itself, and typically moves a centre by 0.1 eV, or by 0.3 for an early metal's d and 0.7 for a metal's p."}, "notes": ["Our DFT code projects the states on free atoms' orbitals, made orthogonal by Löwdin's method, and our own script averages over energy, so counts and shares are approximate.", "A shell's centre is the mean energy of the middle 80% of its filled states, over all its element's atoms, and its marks are the means around their 10% and 90% points. Its count includes its share of the bonds, so a formally empty shell has one too.", "Energies are from the valence-band top, and states are counted down to −12 eV, or −17 for Al 3p. A shell may have gaps between its marks, so its centre is a mean and needn't be a level. Weight in a distant band can pull a mark far out, and the centre too.", "The shares of the highest filled and the lowest empty state are means over any states that are degenerate with them. Those within 0.3 eV can differ, since a flatter band nearby can outweigh that state.", "The remaining notes are on the crystal's structure and ground state.", "The gap in r²SCAN is typically 20 to 30% too narrow, by our tests."], "caution": "Some of these results are doubtful; see the notes after them.", "values": {"filled_shells": {"Al 3p": {"electrons_per_atom": 1.6, "centre_eV": -3.12, "lower_mark_eV": -6.3, "upper_mark_eV": -1.0}, "H 1s": {"electrons_per_atom": 1.2, "centre_eV": -2.61, "lower_mark_eV": -6.6, "upper_mark_eV": -0.2}}, "shares_within_0.3_eV_of_the_valence_band_top_percent": {"H 1s": 91, "Al 3p": 7, "the rest": 2}, "shares_within_0.3_eV_of_the_conduction_band_bottom_percent": {"Al 3p": 3, "H 1s": 1, "the rest": 96}, "shares_of_the_highest_filled_state_percent": {"H 1s": 96, "Al 3p": 1, "the rest": 3}, "shares_of_the_lowest_empty_state_percent": {"the rest": 100}}, "structure": {"cell": {"a": 4.434, "c": 11.761}, "sites": [["Al", "6b", 0, 0, 0], ["H", "18e", 0.3728, 0, 0.25]], "relaxed_in": "r²SCAN", "starting_structure": "a calculated one from the Materials Project"}, "ground_state": {"method": "r²SCAN", "program": "our DFT code", "energy_above_hull_meV_per_atom": 0, "magnetic_order": "none"}, "notes_on_the_results": {"notes": ["The rest of the states lies in shells that aren't named, such as most elements' outer s, or in no orbital, as between the atoms. At the conduction-band bottom it is so large that the named shells are a poor description."]}, "run_times": {"this_property": ["Our DFT code, r²SCAN single point with density of states (8 atoms, 7×7×7 k-mesh, 15×15×15 k-mesh for the density of states): 4 s on 16 vCPUs (AMD EPYC)."]}}